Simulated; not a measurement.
{"formula": "CaLaAuIn", "space_group": "F-43m", "property": "optical response and colour of a metal", "method": {"name": "r²SCAN", "program": "dft", "known_error": "In our tests on 21 metals, its reflectance near 633 nm missed the measured one by 4 percentage points in the median, but by 19 to 28 in copper, TiN and AuAl₂, and in an earlier test by 38 in VN."}, "notes": ["The spectrum is that of independent particles, without local fields or spin–orbit coupling. The free electrons' damping isn't calculated, but taken as 0.1 eV. The transitions between bands are smeared by 0.1 eV, and their lifetimes, which would smooth peaks and dips, are left out.", "A reflectance is a flat surface's at normal incidence, and the colour is that of its mirror reflection in daylight. They and ε are means over polarisations. The film is free-standing and has that mean ε, and the sunlight is AM1.5G. The sphere is far smaller than the wavelength, and a value for a range is a mean over photon energy.", "r²SCAN puts the filled d bands of Au too high, so any transitions from them begin too low, in a true metal by some tenths of an eV. r²SCAN misplaces the f levels of La, so the transitions from or to them are unreliable.", "The lowest plasmon is taken as the first energy at which ε₁ rises through zero with an ε₂ under 2, or under 5 if that zero is sharp. The strongest peak of energy loss can lie far higher. Over 8 eV ε₁ often grazes zero, so the plasmon can be many eV wide, and another zero could have counted. Its energy hasn't been tested against measurement."], "values": {"unscreened_plasma_energy_of_free_electrons_eV": 4.57, "lowest_plasmon_eV": 10.73, "interband_onset_eV": null, "reflectance_percent": {"450 nm": 58, "550 nm": 62, "633 nm": 60, "650 nm": 59}, "permittivity_at_633_nm": {"ε1": -5.9, "ε2": 19}, "interband_ε2": {"0.5 eV": 43, "0.75 eV": 26, "1 eV": 22, "1.25 eV": 17, "1.5 eV": 17, "2 eV": 19, "3 eV": 4.6, "5 eV": 4.8}, "plasmonic_quality_−ε1/ε2_at_633_nm": 0.3, "colour_CIELAB": {"L*": 83, "a*": -4, "b*": 4, "C*": 6}, "sunlight_absorbed_by_an_opaque_piece_percent": 41, "daylight_through_a_10_nm_film_percent": 28, "absorption_of_a_small_sphere_in_water_um2_per_um3": {"400 to 700 nm": 30, "700 to 1350 nm": 7.1}, "mean_interband_ε2_from_800_to_2500_nm": 23}, "structure": {"cell": {"a": 7.61}, "sites": [["Ca", "4a", 0, 0, 0], ["La", "4b", 0.5, 0.5, 0.5], ["Au", "4c", 0.25, 0.25, 0.25], ["In", "4d", 0.75, 0.75, 0.75]], "relaxed_in": "r²SCAN", "starting_structure": "a calculated one from the Alexandria database"}, "ground_state": {"method": "r²SCAN", "program": "dft", "energy_above_hull_meV_per_atom": 51, "magnetic_order": "none"}, "notes_on_the_results": {"notes": ["The mean ε₁ first rises through zero at 1.47 eV, but with an ε₂ of 18 that is too damped to count as a plasmon. The lowest zero that is sharp, or has little loss, is the plasmon at 10.73 eV.", "Up to 8 eV, the mean ε₂ of the transitions between bands has local peaks of 46 at 0.4 eV, 22 at 1.8 eV, 8.8 at 4.1 eV and 6.9 at 6.0 eV. It is already over 1 at 0.3 eV, the lowest energy that is looked at, so no onset is given. A clear window, in which it stays under 1 just above the plasmon, is looked for only where the plasmon lies under 5 eV.", "Between 0.5 and 5 eV, a small sphere of it in water absorbs with its most prominent peak at 2.96 eV, where its cross-section for each volume is 64 μm² per μm³ and ε is −2.5 + 4.8i. The sphere's plasmon needs ε₁ near −3.5 and a small ε₂."]}, "run_times": {"this_property": ["r²SCAN single point with independent-particle optics (4 atoms, 8×8×8 k-mesh, 75 bands, k·p interpolation between the k-points): 28 s on 4 vCPUs (AMD EPYC)."]}}